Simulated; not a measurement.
{"formula": "NbV2Pd9", "space_group": "P4/mmm", "property": "relaxed structure and formation energy", "method": {"name": "r²SCAN", "program": "dft", "known_error": "On magnetic metals in our tests, it missed measured formation enthalpies by 0.08 eV per atom and volumes by 2% on average. Its competing phases and elements may have used any of our builds. Put on one zero, their energies agreed within 0.13 meV per atom in nine of ten, but about one magnetic run in fifty ended in another state."}, "notes": ["A learned potential took the relaxation's first steps, and DFT finished it. No distortion of lower symmetry was looked for, except any that an order of spins or orbitals brings, so the crystal may be unstable against one.", "The hull is built from a list of measured and predicted phases of these elements, in the same method. Most of those were relaxed by a learned potential and then loosely by DFT, which in a few left the potential's cell as it was.", "In our tests the cohesive energies of 22 transition metals missed by 0.4 eV per atom on average, and a compound carries its elements' errors in proportion.", "The states at the Fermi level are averaged over about 0.1 eV.", "A label such as Pd1 counts that element's sites, in the structure's order.", "The formation energy is relative to bcc Nb, bcc V and fcc Pd (ferromagnetic in r²SCAN, unlike the real metal; the moments lower that metal by about 10 meV per Pd atom).", "Our list of phases has no other structure of this formula, so none was compared.", "r²SCAN can give a metal moments that are too large, or that the real one lacks, and can choose the wrong order."], "caution": "Some of these results are doubtful; see the notes after them.", "values": {"formation_energy_eV_per_atom": -0.321, "energy_above_hull_meV_per_atom": 15, "cohesive_energy_eV_per_atom": 4.71, "band_gap_eV": 0.0, "states_at_fermi_level_per_eV_per_atom": 0.5, "unenhanced_sommerfeld_coefficient_mJ_per_K2_per_mol_of_atoms": 1.17, "density_g_per_cm3": 10.69, "volume_Å3_per_atom": 14.92, "magnetic_order": "ferromagnetic", "kind_of_order_is_decided_in_this_method": false, "net_moment_μB_per_formula_unit": 3.64, "dimensions_of_bonding": 3, "is_polar": false, "nearest_neighbours_Å": {"V–Pd": 2.69, "Nb–Pd": 2.75, "Pd–Pd": 2.75}, "neighbours": {"Nb": "12 Pd (8 at 2.75 and 4 at 2.78 Å) [cuboctahedron]", "V": "12 Pd (4 at 2.69, 4 at 2.78 and 4 at 2.83 Å) [cuboctahedron]", "Pd1": "8 Pd at 2.75 Å and 4 Nb at 2.78 Å [cuboctahedron]", "Pd2": "4 V at 2.69 Å and 8 Pd (4 at 2.76 and 4 at 2.78 Å) [cuboctahedron]", "Pd3": "8 Pd (4 at 2.75 and 4 at 2.76 Å) and 4 V at 2.78 Å [cuboctahedron]", "Pd4": "2 Nb at 2.75 Å, 8 Pd (4 at 2.75 and 4 at 2.78 Å) and 2 V at 2.83 Å [cuboctahedron]"}, "shortest_distances_of_other_pairs_Å": {"V–V": 3.67, "Nb–Nb": 3.93, "Nb–V": 3.97}, "lowest_mixture_of_other_formulas": [{"formula": "NbPd5", "space_group": "Cmmm", "share_of_atoms": 0.5, "formation_energy_eV_per_atom": -0.357, "structure_is_from": "Alexandria"}, {"formula": "VPd2", "space_group": "Immm", "share_of_atoms": 0.5, "formation_energy_eV_per_atom": -0.314, "structure_is_from": "the Materials Project"}], "energy_above_that_mixture_meV_per_atom": 15}, "structure": {"cell": {"a": 3.928, "c": 11.598}, "sites": [["Nb", "1a", 0, 0, 0], ["V", "2g", 0, 0, 0.342], ["Pd", "1c", 0.5, 0.5, 0], ["Pd", "2e", 0, 0.5, 0.5], ["Pd", "2h", 0.5, 0.5, 0.3325], ["Pd", "4i", 0, 0.5, 0.1661]], "relaxed_in": "r²SCAN", "before_relaxation": {"source": "a calculated one from the Alexandria database", "space_group": "P4/mmm", "cell": {"a": 3.936, "c": 11.8}, "sites": [["Nb", "1a", 0, 0, 0], ["V", "2g", 0, 0, 0.3407], ["Pd", "1c", 0.5, 0.5, 0], ["Pd", "2e", 0, 0.5, 0.5], ["Pd", "2h", 0.5, 0.5, 0.3333], ["Pd", "4i", 0, 0.5, 0.1666]]}}, "notes_on_the_results": {"notes": ["The magnetic order is undecided, since the lowest states are too close to rank with confidence."]}, "run_times": {"relaxation_and_ground_state": ["The learned potential PET-OMat, first guess at the structure, which DFT may not use (12 atoms): 10 s on 4 vCPUs (Intel Xeon).", "r²SCAN single point, 7 runs (12 atoms): from 16 s (50 k-points, spin-polarised) to 53 s (256 k-points, spin-polarised, light settings) on 4 vCPUs, summing to 3.8 min.", "r²SCAN single point, 13 runs (spin-polarised): from 11 s (24 atoms, 100 k-points, light settings) to 58 s (24 atoms, 324 k-points) on 16 vCPUs, summing to 5.5 min.", "r²SCAN relaxation, 3 runs (spin-polarised): from 14 s (12 atoms, 196 k-points, 4 steps) to 49 s (24 atoms, 100 k-points, 4 steps) on 16 vCPUs, summing to 89 s.", "r²SCAN relaxation (24 atoms, 100 k-points, spin-polarised, 4 steps): 6.7 min on 16 vCPUs (AMD EPYC).", "r²SCAN single point, 2 runs (24 atoms, 324 k-points, spin-polarised): 4.6 to 5.0 min each on 16 vCPUs (AMD EPYC).", "r²SCAN single point with band energies (12 atoms, 486 k-points, bands at 126 k-points, spin-polarised): 24 s on 16 vCPUs (Intel Xeon).", "Together these used 6.6 vCPU-hours."]}}